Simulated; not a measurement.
{"series": "β-Hydride elimination from vinyl in Ga(vinyl)Z2, in the gas", "what_changes": "the ligand Z, which stays", "about": "These values are gathered from the members' own records, and the series may have further members that aren't given here. A pair of members is compared in the methods that have both. The methods disagree on it if two put it in opposite orders, each by more than any stated margin, and it's otherwise too close to tell if one is within that margin. Signs are counted likewise. A percentage is null where the mean size is within the margin. Agreement between methods doesn't show that they're right.", "quantities": [{"quantity": "the reaction's enthalpy at 298 K, in kJ/mol", "methods_and_checks": ["Single points, in Gaussian bases, on PBE0-D3(BJ) structures, with shared vibrational and spin–orbit terms. CCSD(T) is in a triple-zeta basis, with MP2's correction to quadruple zeta. A member may never have been made. The check that follows covers only the members that are marked as within it. On 16 measured enthalpies of reductive elimination (of H2, CH4, SiH4 or a halogen, mostly from groups 13 and 14), ωB97M-V is off by a mean of 11 kJ/mol (3.7%), and passes the marks that were set beforehand."], "members": [{"member": "GaH2(vinyl) (Z = H)", "ωB97M-V": 171.5, "PBE0-D3(BJ)": 191.5, "r²SCAN-D4": 183.2, "ωB97M(2)": 169.4, "CCSD(T)": 169.0}, {"member": "GaMe2(vinyl) (Z = Me)", "ωB97M-V": 171.1, "PBE0-D3(BJ)": 190.5, "r²SCAN-D4": 181.5, "ωB97M(2)": 168.9, "CCSD(T)": 168.9}, {"member": "Ga(vinyl)3 (Z = vinyl, vinyl)", "ωB97M-V": 167.7, "PBE0-D3(BJ)": 187.4, "r²SCAN-D4": 178.3, "ωB97M(2)": 165.4, "CCSD(T)": 165.9}, {"member": "Ga(vinyl)Cl2 (Z = Cl)", "ωB97M-V": 176.6, "PBE0-D3(BJ)": 197.0, "r²SCAN-D4": 188.3, "ωB97M(2)": 174.9, "CCSD(T)": 174.3}], "agreement": {"margin": 4.0, "all methods": {"on_each_member's_sign": {"agree": 4, "disagree": 0}, "on_each_pair's_order": {"agree": 3, "disagree": 0, "too_close_to_tell": 3}}, "PBE0-D3(BJ) against ωB97M-V": {"on_each_member's_sign": {"agree": 4, "disagree": 0}, "on_each_pair's_order": {"agree": 3, "disagree": 0, "too_close_to_tell": 3}, "mean_difference": 19.9, "mean_absolute_difference_as_percent_of_the_mean_size": 11.6, "mean_absolute_difference_in_changes_between_members_as_percent_of_their_mean_size": 12.2}, "r²SCAN-D4 against ωB97M-V": {"on_each_member's_sign": {"agree": 4, "disagree": 0}, "on_each_pair's_order": {"agree": 3, "disagree": 0, "too_close_to_tell": 3}, "mean_difference": 11.1, "mean_absolute_difference_as_percent_of_the_mean_size": 6.5, "mean_absolute_difference_in_changes_between_members_as_percent_of_their_mean_size": 18.5}, "ωB97M(2) against ωB97M-V": {"on_each_member's_sign": {"agree": 4, "disagree": 0}, "on_each_pair's_order": {"agree": 3, "disagree": 0, "too_close_to_tell": 3}, "mean_difference": -2.07, "mean_absolute_difference_as_percent_of_the_mean_size": 1.2, "mean_absolute_difference_in_changes_between_members_as_percent_of_their_mean_size": 7.0}, "CCSD(T) against ωB97M-V": {"on_each_member's_sign": {"agree": 4, "disagree": 0}, "on_each_pair's_order": {"agree": 3, "disagree": 0, "too_close_to_tell": 3}, "mean_difference": -2.2, "mean_absolute_difference_as_percent_of_the_mean_size": 1.3, "mean_absolute_difference_in_changes_between_members_as_percent_of_their_mean_size": 8.1}}}, {"quantity": "the saddle point's enthalpy over the separate reactants at 298 K, in kJ/mol", "methods_and_checks": ["Single points, in Gaussian bases, on PBE0-D3(BJ) structures, with shared vibrational and spin–orbit terms. CCSD(T) is in a triple-zeta basis, with MP2's correction to quadruple zeta. A member may never have been made. The check that follows covers only the members that are marked as within it. A check on 9 measured activation energies (of β-hydride elimination from alkyls of B, Al and Ga, and of the decay of SiH4, Si2H6 and GeH4) missed its marks, as only 5 gave a saddle in PBE0. With ωB97M-V added for such saddles, 9 of the same cases give one, and ωB97M-V is off by a mean of 10 kJ/mol (6.3%), and most on Si2H6, whose saddle lies under its products. Its changes between like molecules are 83% off, and too few are clear for a verdict."], "members": [{"member": "GaH2(vinyl) (Z = H)", "ωB97M-V": 203.9, "PBE0-D3(BJ)": 203.9, "r²SCAN-D4": 189.3, "ωB97M(2)": 205.1, "CCSD(T)": 203.9}, {"member": "GaMe2(vinyl) (Z = Me)", "ωB97M-V": 214.4, "PBE0-D3(BJ)": 215.1, "r²SCAN-D4": 200.8, "ωB97M(2)": 214.9, "CCSD(T)": 214.1}, {"member": "Ga(vinyl)3 (Z = vinyl, vinyl)", "ωB97M-V": 222.2, "PBE0-D3(BJ)": 221.7, "r²SCAN-D4": 208.0, "ωB97M(2)": 223.5, "CCSD(T)": 222.5}, {"member": "Ga(vinyl)Cl2 (Z = Cl)", "ωB97M-V": 251.4, "PBE0-D3(BJ)": 253.4, "r²SCAN-D4": 242.8, "ωB97M(2)": 253.6, "CCSD(T)": 252.9}], "agreement": {"margin": 4.0, "all methods": {"on_each_member's_sign": {"agree": 4, "disagree": 0}, "on_each_pair's_order": {"agree": 6, "disagree": 0}}, "PBE0-D3(BJ) against ωB97M-V": {"on_each_member's_sign": {"agree": 4, "disagree": 0}, "on_each_pair's_order": {"agree": 6, "disagree": 0}, "mean_difference": 0.55, "mean_absolute_difference_as_percent_of_the_mean_size": 0.4, "mean_absolute_difference_in_changes_between_members_as_percent_of_their_mean_size": 5.5}, "r²SCAN-D4 against ωB97M-V": {"on_each_member's_sign": {"agree": 4, "disagree": 0}, "on_each_pair's_order": {"agree": 6, "disagree": 0}, "mean_difference": -12.7, "mean_absolute_difference_as_percent_of_the_mean_size": 5.7, "mean_absolute_difference_in_changes_between_members_as_percent_of_their_mean_size": 12.4}, "ωB97M(2) against ωB97M-V": {"on_each_member's_sign": {"agree": 4, "disagree": 0}, "on_each_pair's_order": {"agree": 6, "disagree": 0}, "mean_difference": 1.3, "mean_absolute_difference_as_percent_of_the_mean_size": 0.6, "mean_absolute_difference_in_changes_between_members_as_percent_of_their_mean_size": 3.5}, "CCSD(T) against ωB97M-V": {"on_each_member's_sign": {"agree": 4, "disagree": 0}, "on_each_pair's_order": {"agree": 6, "disagree": 0}, "mean_difference": 0.375, "mean_absolute_difference_as_percent_of_the_mean_size": 0.2, "mean_absolute_difference_in_changes_between_members_as_percent_of_their_mean_size": 3.8}}}]}